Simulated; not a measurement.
{"formula": "Ce2RhSi3", "space_group": "P6/mmm", "property": "magnetic ground state among collinear orders", "method": {"name": "r²SCAN", "program": "dft", "known_error": "On compounds of Ce, Yb and the actinides in our tests, it told rightly whether a magnet has a net moment or is an antiferromagnet in 29 of 41, and gave moments to 30 of 43 that have no magnetic order. Its competing phases and elements may have used any of our builds. Put on one zero, their energies agreed within 0.13 meV per atom in nine of ten, but about one magnetic run in fifty ended in another state."}, "notes": ["The moments are spins alone, and a site's is that within a sphere whose radius is about 0.4 of its atom's shortest bond.", "A label such as Ce1 counts that element's sites, in the structure's order.", "The polarisation is averaged over about 0.1 eV.", "A measured crystal that otherwise matches it is reported with a distortion to a lower symmetry, which the calculated one lacks.", "r²SCAN leaves the 4f electron of trivalent Ce at the Fermi level, which can make an insulator a metal. A partly filled 4f shell has several states in r²SCAN, and a calculation can end in one that is up to 0.1 eV per atom above the lowest.", "r²SCAN can give a metal moments that are too large, or that the real one lacks, and can choose the wrong order.", "The moment on Ce is the spin alone, without the orbital moment, which opposes the spin and is usually larger."], "caution": "Some of these results are doubtful; see the notes after them.", "structure": {"cell": {"a": 8.218, "c": 4.217}, "sites": [["Ce", "1a", 0, 0, 0], ["Ce", "3f", 0.5, 0, 0], ["Rh", "2d", "1/3", "2/3", 0.5], ["Si", "6m", 0.1662, 0.3324, 0.5]], "relaxed_in": "r²SCAN", "starting_structure": "a calculated one from the Materials Project"}, "values": {"magnetic_order": "ferrimagnetic", "kind_of_order_is_decided_in_this_method": false, "net_moment_μB_per_formula_unit": 1.28, "magnetisation_T": 0.12, "site_moments_μB": {"Ce1": [0.79, -0.79], "Ce2": [0.87, 0.8], "Rh": -0.06}, "spin_polarisation_at_fermi_level_percent": 56}, "measured": ["The measured magnetic order is antiferromagnetic, on a polycrystal (quoted by Patil et al., arXiv:1110.2836, 2011).", "The measured ordered moment of its Ce atoms is 1.3 μB, at 1.3 K, by neutron diffraction, for the crystal whose published structure has space group P-62c (quoted by Nakano et al., arXiv:0707.2518, 2007). In Ce the orbital moment opposes the spin and is often the larger, so the measured moment can't be compared with a calculated spin, and any nearness of the two is chance.", "A real order can be non-collinear, or repeat over a longer distance than any of the few arrangements that are calculated.", "An ordered moment that is measured by neutrons includes the orbital part, and in an antiferromagnet is lowered by zero-point fluctuations of the spins, while a calculated one is the spin within a sphere."], "ground_state": {"method": "r²SCAN", "program": "dft", "energy_above_hull_meV_per_atom": 0}, "notes_on_the_results": {"notes": ["By their coarse meshes of k-points, the list's energies can be several meV off.", "The crystal's relaxation began in space group P6_3/mmc with 24 atoms in the primitive cell, and ended within 0.03 Å of the higher symmetry of space group P6/mmm.", "The magnetic order is undecided, since the lowest states are too close to rank with confidence. One of them has a net moment of 0.9 μB per formula unit, and the values are for another. Spins are opposed in half of the Ce1–Ce2 pairs at 4.11 Å and in none of the Ce2–Ce2 pairs at 4.11 Å.", "This is the lowest state found from 28 collinear starts. The list's distances and energies, per Ce, are from rougher runs with fewer k-points, on the structure relaxed from parallel spins. With the two compared states relaxed and with the full k-points, this state lies 10.1 meV per Ce below parallel spins. The order that is lowest in the list ends 8.0 meV per Ce above this one. The list leaves out further states, from −6.4 up.", "In its magnetic order, a distortion shifts atoms by up to 0.01 Å, which is averaged out in the structure that is given."]}}